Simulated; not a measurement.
{"formula": "La2ZnCrO6", "space_group": "P-1", "property": "band gap and magnetic moments under pressure", "method": {"name": "r²SCAN+U (U = 1 eV on Cr), from cells of slightly less and more volume with the shape and atoms relaxed, at 0 K", "program": "dft", "known_error": "In our tests of r²SCAN on nine mostly stiff crystals without moments, the gap's dE/d ln V was on average 1.0 eV from the measured one and its dE/dP 7 meV per GPa, though a soft crystal's error per GPa can be many times that, and those tests say nothing of a magnet's slopes."}, "notes": ["The remaining notes are on the crystal's structure and ground state.", "r²SCAN+U can choose the wrong magnetic order, or give one to a crystal that really has none.", "With a U, an order of the d orbitals can distort a crystal far more than it really does."], "caution": "Some of these results are doubtful; see the notes after them.", "values": {"gap_slope_with_pressure_meV_per_GPa": -0.8, "gap_slope_with_log_volume_eV": 0.14, "least_direct_gap_slope_with_log_volume_eV": 0.0, "log_moment_slope_with_log_volume": 0.31, "hydrostatic_bulk_modulus_GPa": 169}, "structure": {"cell": {"a": 5.457, "b": 5.508, "c": 5.512, "alpha": 60.28, "beta": 60.83, "gamma": 89.87}, "sites": [["La", "2i", 0.2424, 0.7419, 0.5067], ["Zn", "1a", 0, 0, 0], ["Cr", "1e", 0.5, 0.5, 0], ["O", "2i", 0.2102, 0.3031, 0.0087], ["O", "2i", 0.2218, 0.306, 0.4876], ["O", "2i", 0.3421, 0.817, 0.9246]], "relaxed_in": "r²SCAN+U (U = 1 eV on Cr)", "starting_structure": "a calculated one from the Alexandria database"}, "ground_state": {"method": "r²SCAN+U", "program": "dft", "energy_above_hull_meV_per_atom": 21, "band_gap_eV": 0.93, "magnetic_order": "antiferromagnetic", "kind_of_order_is_decided_in_this_method": false}, "notes_on_the_results": {"notes": ["With 2% less and more volume (steps of 0.02 in ln V), and the shape and atoms relaxed, in the same magnetic order, the pressure changes by +3.55 and −3.22 GPa, which is a bulk modulus of 169 GPa. Each 1% of volume changes a by 0.36%, b by 0.38% and c by 0.34%, and the angles too.", "The r²SCAN+U gap changes by −2 meV when squeezed and by +4 meV when stretched, so dE/d ln V is 0.14 eV and dE/dP is −0.8 meV per GPa.", "The least direct gap changes by 0 meV when squeezed and by 0 meV when stretched, so its dE/d ln V is 0.00 eV and its dE/dP is 0.0 meV per GPa.", "The integral of the spin density's size, which is 0.23 μB per atom, changes by −0.61% when squeezed and by +0.64% when stretched, so d ln m/d ln V is 0.31.", "A slope of under 1 eV in the volume is within the method's error, so even its sign is unsure.", "The remaining notes are on the crystal's structure and ground state.", "The crystal's relaxation began in space group R-3 with 10 atoms in the primitive cell, and didn't keep that symmetry.", "The magnetic order is undecided, since the lowest states are too close to rank with confidence.", "The gap depends on the order: in r²SCAN+U and on the same k-points, another state, with a net moment of 2.0 μB per formula unit, has a gap that is 0.21 eV narrower.", "In our tests on oxides of tetravalent or pentavalent Cr, so narrow a gap in r²SCAN with a U was typically a quarter of HSE06's. So it may be several times too narrow, though the only one that we could set against measurement was too wide."]}, "run_times": {"this_property": ["r²SCAN+U relaxation in a fixed cell, 11 runs (20 atoms, 196 k-points, spin-polarised): from 29 s (2 steps) to 2.2 min (5 steps) on 16 vCPUs (AMD EPYC), summing to 14 min.", "r²SCAN+U single point with band energies, 3 runs (20 atoms, 196 k-points, spin-polarised): from 36 s to 48 s (both of those: bands at 55 k-points) on 16 vCPUs (AMD EPYC), summing to 2.2 min.", "Together these used 4.2 vCPU-hours."]}}